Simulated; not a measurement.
{"formula": "AgGa2AsSe2", "space_group": "I-4m2", "property": "shifts of the vibrations at Γ with pressure", "method": {"name": "harmonic modes at Γ, from force constants by displacements in r²SCAN+rVV10, in cells with 1% less and more volume, with the shape and atoms relaxed", "program": "The DFT code, with our own scripts for the modes and their slopes", "known_error": "In our tests on 14 insulators without moments, half of 62 measured slopes, all under 10 cm⁻¹ per GPa, were met within 0.4, and nine in ten within 1.1."}, "notes": ["A Grüneisen parameter is −d ln ν/d ln V, and a slope is that times the frequency over the bulk modulus, both at zero pressure and 0 K.", "Under 50 cm⁻¹ neither a Grüneisen parameter nor a slope counts as a value, since a small error in the forces can change them much.", "In our tests, two codes' Grüneisen parameters differed by up to 0.15 for lines above 170 cm⁻¹, and mostly by up to 0.4 for those from 90 to 150, and none under 90 was compared. For a line near 90 cm⁻¹ that pressure softens fast, they were −5.9 and −4.4.", "Polar modes are taken at their transverse frequencies.", "The remaining notes are on the crystal's structure and ground state.", "r²SCAN+rVV10 puts Cu's and Ag's filled d levels too high, so such a compound's gap is typically 0.6 to 1.1 eV too narrow, and can close."], "structure": {"cell": {"a": 3.963, "c": 18.236}, "sites": [["Ag", "2a", 0, 0, 0], ["Ga", "4e", 0, 0, 0.3273], ["As", "2c", 0, 0.5, 0.25], ["Se", "4f", 0, 0.5, 0.5946]], "relaxed_in": "r²SCAN+rVV10", "starting_structure": "a calculated one, made by putting other elements into a structure from the Materials Project or the Crystallography Open Database and relaxing it with the learned potential PET-OMat"}, "values": {"highest_mode_slope_cm-1_per_GPa": 4.5, "highest_mode_gruneisen_parameter": 1.06, "least_gruneisen_parameter_of_modes_from_50_cm-1": -0.8, "modes": [{"frequency_cm-1": 33, "symmetry": "E", "allowed_in": "Raman and infrared", "gruneisen_parameter": null, "slope_cm-1_per_GPa": null, "kinetic_energy_and_motion": "Ag 52%, Se 22%, Ga 18%"}, {"frequency_cm-1": 71, "symmetry": "E", "allowed_in": "Raman and infrared", "gruneisen_parameter": -0.8, "slope_cm-1_per_GPa": -0.9, "kinetic_energy_and_motion": "Ga 57%, Se 23%, As 20%"}, {"frequency_cm-1": 122, "symmetry": "B2", "allowed_in": "Raman and infrared", "gruneisen_parameter": 2.1, "slope_cm-1_per_GPa": 4.0, "kinetic_energy_and_motion": "Ag 72%, As 15%"}, {"frequency_cm-1": 142, "symmetry": "A1", "allowed_in": "Raman", "gruneisen_parameter": 1.6, "slope_cm-1_per_GPa": 3.6, "kinetic_energy_and_motion": "Se 69%, Ga 31%"}, {"frequency_cm-1": 142, "symmetry": "E", "allowed_in": "Raman and infrared", "gruneisen_parameter": 2.1, "slope_cm-1_per_GPa": 4.7, "kinetic_energy_and_motion": "Se 72%, Ag 26%"}, {"frequency_cm-1": 205, "symmetry": "B2", "allowed_in": "Raman and infrared", "gruneisen_parameter": 1.49, "slope_cm-1_per_GPa": 4.7, "kinetic_energy_and_motion": "Se 60%, As 30%"}, {"frequency_cm-1": 219, "symmetry": "E", "allowed_in": "Raman and infrared", "gruneisen_parameter": 1.81, "slope_cm-1_per_GPa": 6.2, "kinetic_energy_and_motion": "Se 50%, Ga 50%; stretches Ga–Se"}, {"frequency_cm-1": 265, "symmetry": "E", "allowed_in": "Raman and infrared", "gruneisen_parameter": 1.19, "slope_cm-1_per_GPa": 4.9, "kinetic_energy_and_motion": "As 55%, Ga 45%; stretches Ga–As"}, {"frequency_cm-1": 269, "symmetry": "A1", "allowed_in": "Raman", "gruneisen_parameter": 1.03, "slope_cm-1_per_GPa": 4.3, "kinetic_energy_and_motion": "Ga 69%, Se 31%; stretches Ga–Se"}, {"frequency_cm-1": 275, "symmetry": "B2", "allowed_in": "Raman and infrared", "gruneisen_parameter": 1.06, "slope_cm-1_per_GPa": 4.5, "kinetic_energy_and_motion": "Ga 55%, As 39%; stretches Ga–As"}], "bulk_modulus_GPa": 65, "percent_change_of_axes_for_1_percent_of_volume": {"a": 0.36, "c": 0.28}}, "ground_state": {"method": "r²SCAN+rVV10", "program": "dft", "energy_above_hull_meV_per_atom": 24, "magnetic_order": "none"}, "notes_on_the_results": {"notes": ["A separate calculation of its harmonic spectrum, by frozen waves, found no imaginary mode at its own wavevectors."]}, "run_times": {"this_property": ["r²SCAN+rVV10 relaxation in a fixed cell, 5 runs (6 atoms, 256 k-points): from 17 s (1 step) to 45 s (4 steps) on 4 vCPUs (AMD EPYC), summing to 2.8 min.", "r²SCAN+rVV10 finite-difference Γ-point phonons with their ground state, 4 runs (6 atoms): from 49 s (256 k-points) to 2.6 min (1,125 k-points) on 16 vCPUs, summing to 8.3 min.", "Together these used 2.4 vCPU-hours."]}}